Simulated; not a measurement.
{"formula": "Cs3(O2)2", "space_group": "Fdd2", "property": "electric field gradients and quadrupole couplings", "method": {"name": "r²SCAN+rVV10", "program": "dft", "known_error": "In our tests on 74 crystals, none a known magnet or with a U, 83 quadrupole couplings lay typically 10% from the measured ones, but small ones can be far off, and in four salts with nearly degenerate d orbitals Fe's Mössbauer splittings were mostly 1.6 to 3 times too large."}, "notes": ["The gradients are for atoms at rest. Vzz is the tensor's principal value of largest size. A coupling is the size of eQVzz/h, for the isotope's tabulated quadrupole moment Q (Stone, IAEA, INDC(NDS)-0833, 2021). A site's number counts its element's sites in the structure's order.", "The gradients are those of the magnetic state, whose order, uneven filling of the orbitals or slight distortion can give a site a gradient or an asymmetry that the structure's symmetry forbids. Where it makes a site's atoms differ, the largest is given. An NQR line leaves out the hyperfine field of that order, which would split it.", "The remaining notes are on the crystal's structure and ground state.", "r²SCAN+rVV10 can choose the wrong magnetic order, or give one to a crystal that really has none."], "caution": "The crystal's structure or ground state is in some doubt; see the notes after the results.", "structure": {"cell": {"a": 14.66, "b": 16.49, "c": 5.439}, "sites": [["Cs", "8a", 0, 0, 0], ["Cs", "16b", 0.007, 0.1606, 0.4765], ["O", "16b", 0.1011, 0.184, 0.9612], ["O", "16b", 0.105, 0.4861, 0.0432]], "relaxed_in": "r²SCAN+rVV10", "starting_structure": "a calculated one, made by putting other elements into a structure from the Materials Project or the Crystallography Open Database and relaxing it with the learned potential PET-OMat"}, "values": {"sites": {"Cs1": {"Vzz_1e21_V_per_m2": 11.4, "asymmetry": 0.56, "isotope": "133Cs", "quadrupole_coupling_size_MHz": 0.944, "highest_NQR_line_MHz": 0.196}, "Cs2": {"Vzz_1e21_V_per_m2": 8.33, "asymmetry": 0.02, "isotope": "133Cs", "quadrupole_coupling_size_MHz": 0.691, "highest_NQR_line_MHz": 0.148}, "O1": {"Vzz_1e21_V_per_m2": 26.1, "asymmetry": 0.51, "Vzz_axis": "towards a neighbouring O", "isotope": "17O", "quadrupole_coupling_size_MHz": 16.1, "highest_NQR_line_MHz": 4.63}, "O2": {"Vzz_1e21_V_per_m2": 26.0, "asymmetry": 0.56, "Vzz_axis": "towards a neighbouring O", "isotope": "17O", "quadrupole_coupling_size_MHz": 16.1, "highest_NQR_line_MHz": 4.58}}}, "ground_state": {"method": "r²SCAN+rVV10", "program": "dft", "energy_above_hull_meV_per_atom": 2, "magnetic_order": "ferromagnetic", "kind_of_order_is_decided_in_this_method": false}, "notes_on_the_results": {"notes": ["By Löwdin's projections, O1's p orbital along the axis of Vzz holds 1.07 electrons, and the two across it 1.73 each on average; O2's p orbital along the axis of Vzz holds 1.07 electrons, and the two across it 1.72 each on average. These counts move charge from anions to cations, so they compare only between sites with like neighbours, and to about 0.03 electron. In our tests such counts followed large changes of a gradient, but not always those of about 10%.", "The remaining notes are on the crystal's structure and ground state.", "The magnetic order is undecided, since the lowest states are too close to rank with confidence.", "The gap depends on the order: in r²SCAN+rVV10 and on the same k-points, another state, with opposed spins and no net moment, has a gap of 0.27 eV.", "In r²SCAN+rVV10, a gap as narrow as this crystal's is often half the real one, or less."]}, "run_times": {"this_property": ["r²SCAN+rVV10 single point with electric field gradients, 2 runs (14 atoms, spin-polarised): 56 s (324 k-points) and 98 s (648 k-points) on 16 vCPUs (AMD EPYC).", "r²SCAN+rVV10 single point (14 atoms, 360 k-points, spin-polarised): 51 s on 16 vCPUs (AMD EPYC).", "Together these used 55 vCPU-minutes."]}}